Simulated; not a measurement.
{"formula": "HfZrFeSi2", "space_group": "C2/m", "property": "magnetic ground state among collinear orders", "method": {"name": "r²SCAN", "program": "dft", "known_error": "On metals of V to Ni other than oxides and halides in our tests, it told rightly whether a magnet has a net moment or is an antiferromagnet in 82 of 96, made strong magnets' net moments 14% too large on average, and gave moments to 13 of 22 that have no magnetic order. Its competing phases and elements may have used any of our builds. Put on one zero, their energies agreed within 0.13 meV per atom in nine of ten, but about one magnetic run in fifty ended in another state."}, "notes": ["The moments are spins alone, and a site's is that within a sphere whose radius is about 0.4 of its atom's shortest bond.", "The values with spin–orbit coupling rest on a further run, with no atom moved and the spins started along c. All the others leave it out.", "r²SCAN puts the magnetic metals Cr, Fe and Co too low in energy beside many of their compounds, so one that has been made can seem unstable, most of all where that element is among its competing phases.", "Plain r²SCAN's moments in the antiferromagnetic metals that we tested were about right where the measured ones are large, but 1 to 2 μB too high where those are about 2 μB or less. Plain r²SCAN also gives moments, small or large, to many metals that have no magnetic order."], "caution": "Some of these results are doubtful; see the notes after them.", "values": {"magnetic_order": "antiferromagnetic", "kind_of_order_is_decided_in_this_method": true, "net_moment_μB_per_formula_unit": 0.0, "site_moments_μB": {"Zr": [0.05, -0.05], "Fe": [1.76, -1.76]}, "with_spin_orbit": {"sizes_of_spin_moments_μB": {"Fe": 1.75}}, "without_it_on_the_same_k_points": {"sizes_of_spin_moments_μB": {"Fe": 1.76}}, "list_of_orders": [{"order": "the ground state's order (spins opposed in half of the Fe–Fe pairs at 2.89 Å, all at 4.75 Å and none at 6.28 Å)", "energy_meV_per_magnetic_atom": -58}, {"order": "spins opposed in half of the Fe–Fe pairs at 2.89 Å, none at 4.75 Å and none at 6.28 Å (1.4 μB on Fe)", "energy_meV_per_magnetic_atom": -46}, {"order": "spins opposed in all of the Fe–Fe pairs at 2.89 Å, all at 4.75 Å and none at 6.28 Å (1.3 μB on Fe)", "energy_meV_per_magnetic_atom": -40}, {"order": "spins opposed in half of the Fe–Fe pairs at 2.89 Å, all at 4.75 Å and all at 6.28 Å (1.3 μB on Fe)", "energy_meV_per_magnetic_atom": -40}, {"order": "no moments", "energy_meV_per_magnetic_atom": 0}]}, "structure": {"cell": {"a": 9.844, "b": 3.893, "c": 9.495, "beta": 118.56}, "sites": [["Hf", "4i", 0.1883, 0, 0.1003], ["Zr", "4i", -0.0003, 0, 0.6758], ["Fe", "4i", 0.2804, 0, 0.6311], ["Si", "4i", 0.3544, 0, 0.4287], ["Si", "4i", 0.4852, 0, 0.1196]], "relaxed_in": "r²SCAN", "starting_structure": "a calculated one from the Open Quantum Materials Database"}, "ground_state": {"method": "r²SCAN", "program": "dft", "energy_above_hull_meV_per_atom": 40}, "notes_on_the_results": {"notes": ["By their coarse meshes of k-points, the list's energies can be several meV off.", "Spins are opposed in half of the Fe–Fe pairs at 2.99 Å and in all at 3.89 Å. The spins form (110) layers 1.6 to 2.0 Å apart, two up and two down.", "This is the lowest state found from 18 collinear starts. The list's distances and energies, per Fe, are from rougher runs with fewer k-points, on the structure relaxed from parallel spins. With the two compared states relaxed and with the full k-points, this state lies 65 meV per Fe below parallel spins. The list leaves out further states, from −35 up."]}}